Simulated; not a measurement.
{"formula": "WNi2Pt6", "space_group": "C2/m", "property": "plasma frequency and Fermi velocity", "method": {"name": "r²SCAN", "program": "The DFT code and BoltzTraP2 26.3.1", "known_error": "In our tests on 28 metals, its plasma frequencies missed the measured ones by 13% in the median and were mostly too high, most of all in the magnets Fe and FeSn, at 1.7 and 2.6 times the measured."}, "notes": ["BoltzTraP2 interpolated the bands from 3494 irreducible k-points. The sums over the Fermi surface are at 300 K, without spin–orbit coupling. The plasma frequency is Drude's, unscreened. All electrons are taken to have one mean free path λ, which isn't calculated. Correlations that make electrons heavier are left out."], "values": {"plasma_frequency_eV": 3.52, "rms_fermi_velocity_1e5_m_per_s": 2.86, "resistivity_times_mean_free_path_1e-16_ohm_m2": 12.7, "lowest_plasma_frequency_eV": 3.18, "highest_plasma_frequency_eV": 3.74, "resistivity_times_mean_free_path_along_best_axis_1e-16_ohm_m2": 10.8, "resistivity_times_mean_free_path_along_worst_axis_1e-16_ohm_m2": 15.5}, "structure": {"cell": {"a": 8.623, "b": 3.835, "c": 8.193, "beta": 108.48}, "sites": [["W", "2a", 0, 0, 0], ["Ni", "4i", 0.3423, 0, 0.7866], ["Pt", "4i", 0.0011, 0, 0.6785], ["Pt", "4i", 0.3327, 0, 0.4455], ["Pt", "4i", 0.3342, 0, 0.1063]], "relaxed_in": "r²SCAN", "starting_structure": "a calculated one from the Alexandria database"}, "ground_state": {"method": "r²SCAN", "program": "dft", "energy_above_hull_meV_per_atom": 30, "magnetic_order": "none"}, "notes_on_the_results": {"notes": ["The plasma frequency is 3.74 eV along b, 3.60 along [10−1] and 3.18 at 4° from [101], with a root mean square of 3.52. On their own k-mesh, these sums have 0.82 states per eV and atom at the Fermi level.", "The resistivity times λ is 10.8 × 10⁻¹⁶ Ω m² along b, 12.5 at 10° from [10−1] and 15.5 at 13° from [101], with a harmonic mean of 12.7."]}, "run_times": {"this_property": ["r²SCAN single point with band energies, 9 runs (9 atoms, 400 k-points): from 12 s (bands at 164 k-points) to 27 s (bands at 1,165 k-points) on 16 vCPUs (AMD EPYC), summing to 3.0 min.", "BoltzTraP2, band interpolation and Boltzmann transport, 3 runs (9 atoms, 7 bands): from 4 s (164 irreducible k-points) to 9 s (1,214 irreducible k-points) on 4 vCPUs (AMD EPYC), summing to 17 s.", "BoltzTraP2, band interpolation and Boltzmann transport (9 atoms, 7 bands, 3,494 irreducible k-points): 50 s on 32 vCPUs (AMD EPYC).", "Together these used 75 vCPU-minutes."]}}